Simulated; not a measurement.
{"formula": "Sr2YbRuO6", "space_group": "P2_1/c", "property": "electric field gradients and quadrupole couplings", "method": {"name": "r²SCAN", "program": "dft", "known_error": "In our tests on 74 crystals, none a known magnet or with a U, 83 quadrupole couplings lay typically 10% from the measured ones, but small ones can be far off, and in four salts with nearly degenerate d orbitals Fe's Mössbauer splittings were mostly 1.6 to 3 times too large."}, "notes": ["The gradients are for atoms at rest. Vzz is the tensor's principal value of largest size. A coupling is the size of eQVzz/h, for the isotope's tabulated quadrupole moment Q (Stone, IAEA, INDC(NDS)-0833, 2021). A site's number counts its element's sites in the structure's order.", "Spin–orbit coupling is left out, which can move the gradients at and beside Yb. In our tests it moved some heavy elements' by next to nothing, and Bi's in Bi₂Se₃ by over half.", "The gradients are those of the magnetic state, whose order, uneven filling of the orbitals or slight distortion can give a site a gradient or an asymmetry that the structure's symmetry forbids. Where it makes a site's atoms differ, the largest is given. An NQR line leaves out the hyperfine field of that order, which would split it.", "The remaining notes are on the crystal's structure and ground state.", "r²SCAN binds trivalent Yb too weakly, by about 0.6 eV for each Yb atom beyond its usual error, and divalent YbCl₂ by 0.4, in our tests against measurement. It also puts Yb's filled 4f levels too high, which narrows the gap of a compound of divalent Yb or closes it.", "Beside the open 4f shell of trivalent Ce, Eu or Yb, the gap in r²SCAN usually opens at the 4f levels, and was 4 to 8 times too narrow in our tests on five oxides.", "With spin–orbit coupling a gap in r²SCAN is usually too narrow, so it needn't be nearer the real one than the gap without.", "The magnetic orders were compared without spin–orbit coupling, which is strong on Ru, and can change which is lowest.", "r²SCAN can choose the wrong magnetic order, or give one to a crystal that really has none."], "caution": "The crystal's structure or ground state is in some doubt; see the notes after the results.", "values": {"sites": {"Sr": {"Vzz_1e21_V_per_m2": -4.09, "asymmetry": 0.58, "isotope": "87Sr", "quadrupole_coupling_size_MHz": 30.2, "highest_NQR_line_MHz": 4.89}, "Yb": {"Vzz_1e21_V_per_m2": null}, "Ru": {"Vzz_1e21_V_per_m2": 0.65, "asymmetry": 0.29, "isotope": "101Ru", "quadrupole_coupling_size_MHz": 7.21, "highest_NQR_line_MHz": 2.13}, "O1": {"Vzz_1e21_V_per_m2": 5.78, "asymmetry": 0.19, "Vzz_axis": "towards a neighbouring Ru", "isotope": "17O", "quadrupole_coupling_size_MHz": 3.58, "highest_NQR_line_MHz": 1.07}, "O2": {"Vzz_1e21_V_per_m2": 5.38, "asymmetry": 0.09, "Vzz_axis": "towards a neighbouring Ru", "isotope": "17O", "quadrupole_coupling_size_MHz": 3.33, "highest_NQR_line_MHz": 0.998}, "O3": {"Vzz_1e21_V_per_m2": 5.98, "asymmetry": 0.24, "Vzz_axis": "towards a neighbouring Ru", "isotope": "17O", "quadrupole_coupling_size_MHz": 3.7, "highest_NQR_line_MHz": 1.1}}}, "structure": {"cell": {"a": 5.742, "b": 5.745, "c": 9.918, "beta": 125.07}, "sites": [["Sr", "4e", 0.2569, 0.029, 0.7509], ["Yb", "2a", 0, 0, 0], ["Ru", "2d", 0.5, 0, 0.5], ["O", "4e", 0.1976, 0.0143, 0.2645], ["O", "4e", 0.2673, 0.7052, 0.0342], ["O", "4e", 0.3343, 0.2307, 0.0365]], "relaxed_in": "r²SCAN", "starting_structure": "a calculated one from the Materials Project"}, "ground_state": {"method": "r²SCAN", "program": "dft", "energy_above_hull_meV_per_atom": 0, "magnetic_order": "antiferromagnetic"}, "notes_on_the_results": {"notes": ["In 10²¹ V/m², Vzz comes out as −2.33 (asymmetry 0.30) at Yb. That isn't given as a value, since the f shell may be partly filled, and this calculation can't be relied on for which of its orbitals are filled.", "By Löwdin's projections, O1's p orbital along the axis of Vzz holds 1.56 electrons, and the two across it 1.69 each on average; O2's p orbital along the axis of Vzz holds 1.56 electrons, and the two across it 1.69 each on average; O3's p orbital along the axis of Vzz holds 1.55 electrons, and the two across it 1.69 each on average. These counts move charge from anions to cations, so they compare only between sites with like neighbours, and to about 0.03 electron. In our tests an imbalance of under 0.2 electron followed the gradient poorly.", "The remaining notes are on the crystal's structure and ground state.", "The ground state's band edges weren't searched for again with spin–orbit coupling, so its gap with that may be too wide."]}, "run_times": {"this_property": ["r²SCAN single point with electric field gradients (40 atoms, 75 k-points, spin-polarised): 4.0 min on 16 vCPUs (AMD EPYC).", "r²SCAN single point (40 atoms, 75 k-points, spin-polarised): 4.4 min on 16 vCPUs (AMD EPYC).", "Together these used 2.2 vCPU-hours."]}}